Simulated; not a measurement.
{"formula": "Sr3Cu3Zn2", "space_group": "Cmcm", "property": "plasma frequency and Fermi velocity", "method": {"name": "r²SCAN", "program": "The DFT code and BoltzTraP2 26.3.1", "known_error": "In our tests on 28 metals, its plasma frequencies missed the measured ones by 13% in the median and were mostly too high, most of all in the magnets Fe and FeSn, at 1.7 and 2.6 times the measured."}, "notes": ["BoltzTraP2 interpolated the bands from 1725 irreducible k-points. The sums over the Fermi surface are at 300 K, without spin–orbit coupling. The plasma frequency is Drude's, unscreened. All electrons are taken to have one mean free path λ, which isn't calculated. Correlations that make electrons heavier are left out."], "values": {"plasma_frequency_eV": 3.2, "rms_fermi_velocity_1e5_m_per_s": 4.11, "resistivity_times_mean_free_path_1e-16_ohm_m2": 22.3, "lowest_plasma_frequency_eV": 2.29, "highest_plasma_frequency_eV": 3.67, "resistivity_times_mean_free_path_along_best_axis_1e-16_ohm_m2": 17.3, "resistivity_times_mean_free_path_along_worst_axis_1e-16_ohm_m2": 37.6}, "structure": {"cell": {"a": 4.388, "b": 11.374, "c": 15.931}, "sites": [["Sr", "4c", 0, 0.0691, 0.25], ["Sr", "8f", 0, 0.3624, 0.0925], ["Cu", "4c", 0, 0.7657, 0.25], ["Cu", "8f", 0, 0.079, 0.0526], ["Zn", "8f", 0, 0.3484, 0.6132]], "relaxed_in": "r²SCAN", "starting_structure": "a calculated one from the Alexandria database"}, "ground_state": {"method": "r²SCAN", "program": "dft", "energy_above_hull_meV_per_atom": 50, "magnetic_order": "none"}, "notes_on_the_results": {"notes": ["The plasma frequency is 3.67 eV along a, 3.46 along c and 2.29 along b, with a root mean square of 3.20. On their own k-mesh, these sums have 0.58 states per eV and atom at the Fermi level.", "The resistivity times λ is 17.3 × 10⁻¹⁶ Ω m² along a, 20.0 along c and 37.6 along b, with a harmonic mean of 22.3."]}, "run_times": {"this_property": ["r²SCAN single point with band energies, 11 runs (16 atoms, 120 k-points): from 25 s (bands at 50 k-points) to 68 s (bands at 320 k-points) on 16 vCPUs, summing to 8.2 min.", "BoltzTraP2, band interpolation and Boltzmann transport, 5 runs (16 atoms): from 3 s (10 bands, 50 irreducible k-points) to 15 s (11 bands, 1,725 irreducible k-points) on 4 vCPUs (AMD EPYC), summing to 35 s.", "Together these used 2.2 vCPU-hours."]}}